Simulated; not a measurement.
{"formula": "InAl2Cl8", "space_group": "C2/m", "property": "Bader charges", "method": {"name": "r²SCAN+rVV10, with Bader's analysis of the density", "program": "our DFT code", "known_error": "In our tests on over 100 crystals, our DFT code's and VASP's mean charges of an element differed by 0.01 e in the median, and by about 0.3 e at most, in perchlorates, where our DFT code's match a calculation with all the electrons."}, "notes": ["Sites are numbered by element in the order of the structure's list, and are given only where an element's atoms differ by 0.05 e or more.", "A Bader charge is not an oxidation state: in a salt it's usually smaller, and in an alloy it also counts how the atoms share the space.", "Our own script averages the atoms' charges, and gives any maximum of the density on a bond between two like atoms of a non-metal or metalloid to those atoms.", "The remaining notes are on the crystal's structure and ground state.", "r²SCAN+rVV10 can choose the wrong magnetic order, or give one to a crystal that really has none."], "caution": "The crystal's structure or ground state is in some doubt; see the notes after the results.", "values": {"mean_charges_e": {"In": 1.3, "Al": 2.45, "Cl": -0.78}, "charges_of_unlike_sites_e": {"Cl1": -0.77, "Cl2": -0.81, "Cl3": -0.76}, "mean_basin_volumes_Å3": {"In": 20.2, "Al": 4.6, "Cl": 33.8}}, "structure": {"cell": {"a": 12.873, "b": 7.592, "c": 6.265, "beta": 98.2}, "sites": [["In", "2a", 0, 0, 0], ["Al", "4i", 0.1904, 0, 0.6452], ["Cl", "4i", 0.1803, 0, 0.2962], ["Cl", "4i", 0.3504, 0, 0.7723], ["Cl", "8j", 0.1034, 0.2227, 0.7467]], "relaxed_in": "r²SCAN+rVV10", "starting_structure": "a calculated one from the Alexandria database"}, "ground_state": {"method": "r²SCAN+rVV10", "program": "our DFT code", "energy_above_hull_meV_per_atom": 102, "magnetic_order": "antiferromagnetic"}, "notes_on_the_results": {"notes": ["The remaining notes are on the crystal's structure and ground state.", "At its size, the gap in r²SCAN+rVV10 is typically 20 to 40% too narrow, by our tests, and can be under half the real one."]}, "run_times": {"this_property": ["Our DFT code, r²SCAN+rVV10 single point with Bader charges (22 atoms, 72 k-points, spin-polarised): 67 s on 16 vCPUs (Intel Xeon)."]}}